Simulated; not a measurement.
{"formula": "Ba7InBi2O2", "space_group": "I4/mmm", "property": "altermagnetism and spin splitting", "method": {"name": "r²SCAN+rVV10", "program": "dft", "known_error": "Its classing of a given order agreed with a second analysis for all 137 antiferromagnets in our tests, so it is as sure as the calculated order and structure."}, "notes": ["These values belong to the calculated collinear order, which may well not be the real one, and another order would have others.", "In the calculated order, spins are opposed in half of the In–In pairs at 5.34 Å and in half at 7.55 Å. The real crystal's pattern can be another.", "The values leave out spin–orbit coupling.", "The remaining notes are on the crystal's structure and ground state.", "r²SCAN+rVV10 can give a metal moments that are too large, or that the real one lacks, and can choose the wrong order."], "caution": "The crystal's structure or ground state is in some doubt; see the notes after the results.", "values": {"is_altermagnet": false, "largest_spin_moment_within_a_sphere_μB": 0.27}, "structure": {"cell": {"a": 5.342, "c": 29.72}, "sites": [["Ba", "2a", 0, 0, 0], ["Ba", "4e", 0, 0, 0.1999], ["Ba", "8g", 0, 0.5, 0.0961], ["In", "2b", 0, 0, 0.5], ["Bi", "4e", 0, 0, 0.3192], ["O", "4e", 0, 0, 0.096]], "relaxed_in": "r²SCAN+rVV10", "starting_structure": "a calculated one from the Alexandria database"}, "ground_state": {"method": "r²SCAN+rVV10", "program": "dft", "energy_above_hull_meV_per_atom": 13, "magnetic_order": "antiferromagnetic"}, "notes_on_the_results": {"notes": ["It isn't an altermagnet, since a translation takes one spin's atoms to the other's, which makes the two spins' bands the same at every k-point. None of the orders that were searched is one.", "The remaining notes are on the crystal's structure and ground state.", "In its magnetic order, a distortion strains the crystal by up to 0.4% and shifts atoms by up to 0.04 Å, which is averaged out in the structure that is given.", "The ground state's bands, in r²SCAN+rVV10, touch or overlap only slightly, and that functional can close a real gap.", "Spin–orbit coupling takes the ground state's density of states at the Fermi level from 0.12 to 0.16 per eV per atom."]}}